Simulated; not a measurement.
{"formula": "NaErP2S6", "space_group": "P-1", "property": "infrared spectrum", "method": {"name": "r²SCAN, from the harmonic vibrations at Γ and the Born charges", "program": "our DFT code", "known_error": "In our tests of r²SCAN on 200 measured infrared and Raman lines of 41 crystals, half of the frequencies were within 1.6% and nine in ten within 7%, soft ones worst, but no intensity was compared with a measurement; none of those tests used our PAW files with 4f in the core."}, "notes": ["By symmetry, the optical modes are 30Ag, seen in Raman spectra alone; and 27Au, seen in infrared spectra alone.", "Only a few kinds of bond are examined in naming a mode's motion, so it may also stretch others.", "The lines are at their harmonic, transverse frequencies. Stability away from Γ wasn't calculated. Intensities are areas, averaged over directions and for a mole of the formula as it's written. A relative one has the largest as 100, and is null where symmetry forbids the line. Only the main shares of the kinetic energy are given.", "The remaining notes are on the crystal's structure and ground state.", "Er is calculated as trivalent, with its 4f electrons held in the core, so their moment and levels are left out. Its PAW file is pslibrary's, regenerated with an added f projector that was set by agreement with VASP.", "The gap in r²SCAN is usually too narrow, but the 4f levels that are left out, above all Pr's and Tb's, can really lie inside a wide gap, and make the real one narrower still."], "structure": {"cell": {"a": 6.901, "b": 7.11, "c": 9.154, "alpha": 86.94, "beta": 88.1, "gamma": 87.94}, "sites": [["Na", "2i", 0.032, 0.1039, 0.2235], ["Er", "2i", 0.4754, 0.6189, 0.2469], ["P", "2i", 0.1498, 0.5386, 0.5268], ["P", "2i", 0.4339, 0.8922, 0.9351], ["S", "2i", 0.1532, 0.5325, 0.7479], ["S", "2i", 0.1987, 0.7903, 0.4256], ["S", "2i", 0.2054, 0.7984, 0.0596], ["S", "2i", 0.3337, 0.3362, 0.4474], ["S", "2i", 0.3573, 0.3188, 0.0614], ["S", "2i", 0.3715, 0.0219, 0.7412]], "relaxed_in": "r²SCAN", "starting_structure": "a calculated one from the Materials Project"}, "values": {"infrared_active_lines": 27, "strongest_line_cm-1": 604, "its_intensity_km_per_mol": 966, "total_intensity_km_per_mol": 2814, "highest_polar_longitudinal_frequency_cm-1": 639, "lines": [{"frequency_cm-1": 54, "symmetry": "Ag", "relative_intensity": null, "raman_active": true, "kinetic_energy": "Er 72%, S 22%"}, {"frequency_cm-1": 58, "symmetry": "Au", "relative_intensity": 2, "raman_active": false, "kinetic_energy": "S 41%, Na 28%, Er 22%"}, {"frequency_cm-1": 66, "symmetry": "Ag", "relative_intensity": null, "raman_active": true, "kinetic_energy": "Er 59%, S 31%"}, {"frequency_cm-1": 66, "symmetry": "Au", "relative_intensity": 7, "raman_active": false, "kinetic_energy": "Na 67%, S 26%"}, {"frequency_cm-1": 77, "symmetry": "Ag", "relative_intensity": null, "raman_active": true, "kinetic_energy": "Na 64%, S 21%"}, {"frequency_cm-1": 81, "symmetry": "Au", "relative_intensity": 1, "raman_active": false, "kinetic_energy": "S 45%, Er 25%, Na 17%"}, {"frequency_cm-1": 85, "symmetry": "Ag", "relative_intensity": null, "raman_active": true, "kinetic_energy": "S 34%, Na 32%, Er 31%"}, {"frequency_cm-1": 93, "symmetry": "Ag", "relative_intensity": null, "raman_active": true, "kinetic_energy": "Er 38%, Na 31%, S 27%"}, {"frequency_cm-1": 97, "symmetry": "Au", "relative_intensity": 6, "raman_active": false, "kinetic_energy": "S 61%, P 17%, Er 16%"}, {"frequency_cm-1": 106, "symmetry": "Au", "relative_intensity": 2, "raman_active": false, "kinetic_energy": "S 53%, Er 21%, Na 17%"}, {"frequency_cm-1": 107, "symmetry": "Ag", "relative_intensity": null, "raman_active": true, "kinetic_energy": "S 61%, Er 20%, Na 17%"}, {"frequency_cm-1": 118, "symmetry": "Au", "relative_intensity": 9, "raman_active": false, "kinetic_energy": "Na 52%, S 32%"}, {"frequency_cm-1": 123, "symmetry": "Ag", "relative_intensity": null, "raman_active": true, "kinetic_energy": "Na 45%, S 40%"}, {"frequency_cm-1": 124, "symmetry": "Au", "relative_intensity": 4, "raman_active": false, "kinetic_energy": "S 66%", "motion": "bends P₂S₆ groups"}, {"frequency_cm-1": 134, "symmetry": "Au", "relative_intensity": 0, "raman_active": false, "kinetic_energy": "S 85%", "motion": "bends P₂S₆ groups"}, {"frequency_cm-1": 136, "symmetry": "Au", "relative_intensity": 8, "raman_active": false, "kinetic_energy": "S 50%, Er 34%"}, {"frequency_cm-1": 137, "symmetry": "Ag", "relative_intensity": null, "raman_active": true, "kinetic_energy": "S 55%, Na 38%"}, {"frequency_cm-1": 145, "symmetry": "Ag", "relative_intensity": null, "raman_active": true, "kinetic_energy": "S 75%", "motion": "turns P₂S₆ groups"}, {"frequency_cm-1": 146, "symmetry": "Au", "relative_intensity": 4, "raman_active": false, "kinetic_energy": "S 58%, P 27%", "motion": "shifts P₂S₆ groups"}, {"frequency_cm-1": 155, "symmetry": "Ag", "relative_intensity": null, "raman_active": true, "kinetic_energy": "S 80%"}, {"frequency_cm-1": 160, "symmetry": "Au", "relative_intensity": 15, "raman_active": false, "kinetic_energy": "S 42%, Na 30%, Er 17%"}, {"frequency_cm-1": 163, "symmetry": "Au", "relative_intensity": 1, "raman_active": false, "kinetic_energy": "S 78%", "motion": "bends P₂S₆ groups"}, {"frequency_cm-1": 166, "symmetry": "Ag", "relative_intensity": null, "raman_active": true, "kinetic_energy": "S 65%, Na 17%", "motion": "turns P₂S₆ groups"}, {"frequency_cm-1": 169, "symmetry": "Ag", "relative_intensity": null, "raman_active": true, "kinetic_energy": "S 82%", "motion": "turns P₂S₆ groups"}, {"frequency_cm-1": 177, "symmetry": "Au", "relative_intensity": 1, "raman_active": false, "kinetic_energy": "S 75%, Na 22%", "motion": "bends P₂S₆ groups"}, {"frequency_cm-1": 181, "symmetry": "Ag", "relative_intensity": null, "raman_active": true, "kinetic_energy": "S 80%", "motion": "bends P₂S₆ groups"}, {"frequency_cm-1": 194, "symmetry": "Au", "relative_intensity": 0, "raman_active": false, "kinetic_energy": "S 91%", "motion": "bends P₂S₆ groups"}, {"frequency_cm-1": 197, "symmetry": "Ag", "relative_intensity": null, "raman_active": true, "kinetic_energy": "S 82%", "motion": "bends P₂S₆ groups"}, {"frequency_cm-1": 210, "symmetry": "Au", "relative_intensity": 6, "raman_active": false, "kinetic_energy": "S 88%", "motion": "bends P₂S₆ groups"}, {"frequency_cm-1": 218, "symmetry": "Ag", "relative_intensity": null, "raman_active": true, "kinetic_energy": "S 87%", "motion": "bends P₂S₆ groups"}, {"frequency_cm-1": 223, "symmetry": "Ag", "relative_intensity": null, "raman_active": true, "kinetic_energy": "S 91%", "motion": "bends P₂S₆ groups"}, {"frequency_cm-1": 225, "symmetry": "Ag", "relative_intensity": null, "raman_active": true, "kinetic_energy": "S 87%", "motion": "bends P₂S₆ groups"}, {"frequency_cm-1": 226, "symmetry": "Au", "relative_intensity": 2, "raman_active": false, "kinetic_energy": "S 89%", "motion": "bends P₂S₆ groups"}, {"frequency_cm-1": 239, "symmetry": "Ag", "relative_intensity": null, "raman_active": true, "kinetic_energy": "S 89%", "motion": "bends P₂S₆ groups"}, {"frequency_cm-1": 245, "symmetry": "Au", "relative_intensity": 3, "raman_active": false, "kinetic_energy": "S 80%", "motion": "bends P₂S₆ groups"}, {"frequency_cm-1": 260, "symmetry": "Ag", "relative_intensity": null, "raman_active": true, "kinetic_energy": "S 84%", "motion": "bends P₂S₆ groups"}, {"frequency_cm-1": 267, "symmetry": "Au", "relative_intensity": 8, "raman_active": false, "kinetic_energy": "S 88%", "motion": "bends P₂S₆ groups"}, {"frequency_cm-1": 273, "symmetry": "Au", "relative_intensity": 2, "raman_active": false, "kinetic_energy": "S 93%", "motion": "bends P₂S₆ groups"}, {"frequency_cm-1": 274, "symmetry": "Ag", "relative_intensity": null, "raman_active": true, "kinetic_energy": "S 84%", "motion": "bends P₂S₆ groups"}, {"frequency_cm-1": 278, "symmetry": "Ag", "relative_intensity": null, "raman_active": true, "kinetic_energy": "S 84%", "motion": "bends P₂S₆ groups"}, {"frequency_cm-1": 283, "symmetry": "Au", "relative_intensity": 26, "raman_active": false, "kinetic_energy": "S 54%, P 45%", "motion": "bends P₂S₆ groups"}, {"frequency_cm-1": 288, "symmetry": "Ag", "relative_intensity": null, "raman_active": true, "kinetic_energy": "S 88%", "motion": "bends P₂S₆ groups"}, {"frequency_cm-1": 293, "symmetry": "Au", "relative_intensity": 15, "raman_active": false, "kinetic_energy": "S 58%, P 39%", "motion": "bends P₂S₆ groups"}, {"frequency_cm-1": 385, "symmetry": "Ag", "relative_intensity": null, "raman_active": true, "kinetic_energy": "S 81%, P 19%", "motion": "stretches P–P"}, {"frequency_cm-1": 390, "symmetry": "Ag", "relative_intensity": null, "raman_active": true, "kinetic_energy": "S 78%, P 22%", "motion": "stretches P–P"}, {"frequency_cm-1": 445, "symmetry": "Au", "relative_intensity": 12, "raman_active": false, "kinetic_energy": "S 79%, P 21%", "motion": "stretches P–S symmetrically"}, {"frequency_cm-1": 455, "symmetry": "Au", "relative_intensity": 13, "raman_active": false, "kinetic_energy": "S 81%, P 19%", "motion": "stretches P–S symmetrically"}, {"frequency_cm-1": 548, "symmetry": "Ag", "relative_intensity": null, "raman_active": true, "kinetic_energy": "P 73%, S 27%", "motion": "stretches P–S"}, {"frequency_cm-1": 559, "symmetry": "Ag", "relative_intensity": null, "raman_active": true, "kinetic_energy": "P 74%, S 26%", "motion": "stretches P–S symmetrically"}, {"frequency_cm-1": 571, "symmetry": "Ag", "relative_intensity": null, "raman_active": true, "kinetic_energy": "P 67%, S 33%", "motion": "stretches P–S antisymmetrically"}, {"frequency_cm-1": 574, "symmetry": "Au", "relative_intensity": 22, "raman_active": false, "kinetic_energy": "P 60%, S 40%", "motion": "stretches P–S antisymmetrically"}, {"frequency_cm-1": 588, "symmetry": "Ag", "relative_intensity": null, "raman_active": true, "kinetic_energy": "P 64%, S 36%", "motion": "stretches P–S antisymmetrically"}, {"frequency_cm-1": 593, "symmetry": "Au", "relative_intensity": 19, "raman_active": false, "kinetic_energy": "P 60%, S 40%", "motion": "stretches P–S antisymmetrically"}, {"frequency_cm-1": 602, "symmetry": "Ag", "relative_intensity": null, "raman_active": true, "kinetic_energy": "P 63%, S 36%", "motion": "stretches P–S antisymmetrically"}, {"frequency_cm-1": 604, "symmetry": "Au", "relative_intensity": 100, "raman_active": false, "kinetic_energy": "P 62%, S 38%", "motion": "stretches P–S antisymmetrically"}, {"frequency_cm-1": 613, "symmetry": "Ag", "relative_intensity": null, "raman_active": true, "kinetic_energy": "P 66%, S 34%", "motion": "stretches P–S antisymmetrically"}, {"frequency_cm-1": 624, "symmetry": "Au", "relative_intensity": 1, "raman_active": false, "kinetic_energy": "P 61%, S 39%", "motion": "stretches P–S antisymmetrically"}]}, "ground_state": {"method": "r²SCAN", "program": "our DFT code", "energy_above_hull_meV_per_atom": 0, "magnetic_order_without_4f_moments": "none"}, "notes_on_the_results": {"notes": ["The Born charges, as means over directions and each element's atoms, are 1.31 for Na, 3.40 for Er, 2.12 for P and −1.49 for S. A line's dipole needn't follow from the mean Born charges, since their principal values run from 1.19 to 3.33 for P and from −2.46 to −0.67 for S."]}, "run_times": {"this_property": ["Our DFT code, r²SCAN DFPT Γ-point phonons, permittivity and Born charges with their ground state (20 atoms, 24 k-points, 192-point k-mesh for the field's response in a reduced basis): 9.4 min on 16 vCPUs (AMD EPYC)."]}}